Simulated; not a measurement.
{"formula": "Mg3ZnSe4", "space_group": "P-43m", "property": "point defect", "of": {"defect": "interstitial H"}, "method": {"name": "r²SCAN+rVV10 supercell at one k-point, searched from several starting structures in PBEsol, corrected for its size, and set against HSE06's band edges", "program": "VASP 6.6.1, with our DFT code for the band edges and the permittivity, and pydefect 0.10.1 for the correction", "known_error": "Hydrogen's levels were 0.07 eV from measured ones on average in eight semiconductors, though in wide gaps it came out deep where a shallow state is also seen; formation energies were 0.5 eV off for Schottky and Frenkel pairs, nearly all in halides, and a like calculation of neutral oxygen vacancies was 0.8 eV off."}, "notes": ["Charges from +1 to −1 were calculated, in a supercell of 48 atoms whose images lie 10.1 Å apart. There, at one mean-value k-point, away from Γ, VASP relaxed ten defect structures with PBEsol, and then, with r²SCAN+rVV10, the best at each charge that the defect held. A relaxation stops, often at its first step in the second functional, once it is predicted to gain under 4 meV more in the first or 8 meV in the second, and that gain is counted. One that runs out of steps may have up to 50 meV left. The size correction (after Kumagai and Oba) uses a static permittivity of 7.3.", "H₂ is taken as no richer than at 1000 K and 1 bar, and all else is at 0 K.", "Only its likeliest places were calculated, so a lower one may have been missed. Only the nearest neighbours are listed, so longer bonds may be left out. HSE06 often makes so wide a gap too narrow, by a few tenths of an eV or, in the widest, by over 2 eV, so levels may lie further from one edge or both than is given, and one just inside the true gap may be missed. The edges' error also passes into the formation energies of charged states, and of those with a shallow or localised carrier.", "The remaining notes are on the crystal's structure and ground state.", "The gap in r²SCAN+rVV10 is typically 20 to 30% too narrow, by our tests."], "values": {"host_band_gap_eV": 3.25, "stable_charges": [1, -1], "transition_levels": [{"charges": "+1/-1", "above_valence_band_eV": 1.88, "below_conduction_band_eV": 1.37}], "formation_energy_with_fermi_level_at_valence_band_top_eV": {"+1": 0.21, "-1": 3.96}, "formation_energy_with_fermi_level_in_mid_gap_eV": 1.84, "growth_for_these_energies": {"favours_the_defect": "most", "chemical_potentials_from_elements_at_0_K_eV": {"H": -0.71}, "in_equilibrium_with": ["H₂ gas at 1000 K and 1 bar"]}}, "structure": {"cell": {"a": 5.857}, "sites": [["Mg", "3c", 0, 0.5, 0.5], ["Zn", "1a", 0, 0, 0], ["Se", "4e", 0.2434, 0.2434, 0.2434]], "relaxed_in": "r²SCAN+rVV10", "starting_structure": "a calculated one from the Alexandria database"}, "ground_state": {"method": "r²SCAN+rVV10", "program": "our DFT code", "energy_above_hull_meV_per_atom": 31, "magnetic_order": "none"}, "notes_on_the_results": {"notes": ["Aligned by the mean electrostatic potential, HSE06's valence-band top lies 0.34 eV below r²SCAN+rVV10's, and its conduction-band bottom 0.13 eV above r²SCAN+rVV10's, whose gap is 2.78 eV with the supercell's settings. Unless it is said below, a deep level stays put while those edges move, so its depth changes by that edge's shift.", "The level (+1/−1) takes more than one electron at once (negative U), and there the charge 0 lies 0.22 eV higher with its electron self-trapped (and its self-interaction taken out).", "At a charge of +1, it has 1 Se at 1.48 Å, and one Zn atom has moved 0.7 Å away from it. At a charge of −1, it has 3 Mg at 1.98 Å.", "The following capture's numbers are only for information, and aren't settled, since one of its two states is never stable. At a charge of 0 the defect can capture a hole from the valence-band top, which frees 2.10 eV. The atoms then move, by 3.9 amu^½ Å in mass-weighted distance, and give 1.06 eV to phonons, so the emission peaks at 1.04 eV. Of that relaxation, 0.11 eV is the correction for the cell's size, mostly for the ions' polarisation beyond it. The motion and its forces are only those within the cell. By the forces that set off that motion, the phonons' mean energy is 130 meV, and so the Huang–Rhys factor is 8.1. That makes the band 0.87 eV wide at half its height in the cold, and 0.88 eV at 300 K. The two states' parabolas cross 0.26 eV up, which is the classical barrier to capture without light. Any error in HSE06's gap passes into these energies. This capture is at the level (+1/0), 2.10 eV above the valence-band top and 1.15 eV below the conduction-band bottom. That isn't among the levels above, since the state at a charge of 0 misses being stable by 0.22 eV where it comes nearest. In that state the electron traps itself. 38% of its orbital is on one Se, with 21% on one Zn and 14% on one H nearby. The Se's bond to H, of 1.48 Å, lengthens by 0.34 Å, and its 3 bonds to Mg, of 2.62 Å, shorten by 0.09 Å. The Se moves 0.20 Å relative to those neighbours.", "With the Fermi level at the valence-band top, the formation energy is 2.31 eV at a charge of 0. By these runs that charge is never stable."]}, "run_times": {"this_property": ["Our DFT code, r²SCAN single point, 2 runs (8 atoms): 7 s (54 k-points) and 27 s (256 k-points) on 4 vCPUs.", "Our DFT code, r²SCAN single point with band energies, 3 runs (8 atoms): from 4 s (54 k-points, bands at 2 k-points) to 9 s (54 k-points, bands at 19 k-points) on 4 vCPUs, summing to 21 s.", "Our DFT code, HSE06 single point (8 atoms, 54 k-points): 9 s on 16 vCPUs (AMD EPYC).", "Our DFT code, r²SCAN DFPT Γ-point phonons, permittivity and Born charges with their ground state (8 atoms, 5×5×5 k-mesh, further k-points of its own for the field's response): 71 s on 4 vCPUs (Intel Xeon 6975P-C).", "pydefect, finite-size charge corrections, 15 runs: 2 to 3 s each on 4 vCPUs (Intel Xeon), summing to 31 s.", "Its runs, timed or not, include those on the perfect crystal, and any on an element, but not those behind its hull of competing phases."]}}